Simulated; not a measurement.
{"formula": "Ag3SbCl2F6", "space_group": "C2/m", "property": "refractive index and optical absorption", "method": {"name": "r²SCAN by independent particles, moved to HSE06's gap, without excitons, local fields, phonons or spin–orbit coupling", "program": "dft", "known_error": "In our tests on 54 crystals with direct gaps over 1.2 eV, it missed the refractive index measured below the gap by 3% on average, while Abbe numbers were about a quarter too high, and absorption near the edge was often only half the measured."}, "notes": ["If p, d or f levels of Sb form a band edge, spin–orbit coupling mixes them, which can brighten a weak or forbidden transition, though not one that parity forbids, and can shrink the spread between polarisations.", "The onsets share the error of HSE06's gap. In our tests on 80 compounds of Cu or Ag, HSE06 missed the measured gap by 0.35 eV on average, and was usually too narrow.", "The remaining notes are on the crystal's structure and ground state.", "r²SCAN puts Cu's and Ag's filled d levels too high, so such a compound's gap is typically 1 to 2 eV too narrow, and can close."], "structure": {"cell": {"a": 13.509, "b": 6.952, "c": 4.694, "beta": 93.95}, "sites": [["Ag", "2a", 0, 0, 0], ["Ag", "4f", 0.25, 0.25, 0.5], ["Sb", "2d", 0, 0.5, 0.5], ["Cl", "4i", 0.1814, 0, 0.1702], ["F", "4i", 0.3912, 0, 0.7342], ["F", "8j", 0.0643, 0.3042, 0.7266]], "relaxed_in": "r²SCAN", "starting_structure": "a calculated one from the Alexandria database"}, "values": {"refractive_index_at_long_wavelengths": 1.7, "electronic_permittivity": 2.88, "refractive_index_at_589_nm": 1.73, "refractive_index_at_589_nm_by_polarisation": {"at 34° from c": 1.68, "along b": 1.74, "at 38° from a": 1.77}, "birefringence_at_long_wavelengths": 0.088, "birefringence_at_589_nm": 0.097, "abbe_number": 30, "onset_of_direct_absorption_at_1_per_μm_eV": 3.77, "onset_above_band_gap_eV": 0.81, "onset_of_direct_absorption_at_10_per_μm_eV": 4.48, "direct_absorption_at_589_nm_per_μm": 0, "efficiency_of_an_ideal_solar_cell_0.5_μm_thick_by_direct_absorption_percent": 0.9}, "ground_state": {"method": "r²SCAN", "program": "dft", "energy_above_hull_meV_per_atom": 11, "magnetic_order": "none"}, "notes_on_the_results": {"notes": ["Every transition is moved up by 1.06 eV, which makes the least direct gap 2.96 eV, as in HSE06. That is also its band gap.", "The transition across r²SCAN's least direct gap, at Γ, is forbidden or nearly so: its Kane energy 2|p|²/m is under 0.01 eV. The first transition at that point whose mean Kane energy is 1 eV or more lies 2.60 eV higher.", "Direct absorption that is under 1 per μm, but can still matter in a thick piece, begins at the least direct gap of 2.96 eV.", "Some polarisation reaches 1 per μm at 3.57 eV, and at 4.09 eV all of them do, a spread of 0.52 eV. The first polarisation lies perpendicular to the bc plane and the last at 8° from c, 83° apart.", "Up to 10 eV, the mean ε₂, smoothed by 0.1 eV, has peaks of 0.80 at 4.6 eV, 0.97 at 5.6 eV and 3.3 at 9.1 eV.", "Sunlight (AM1.5G) offers 2.1 mA/cm² above the band gap of 2.96 eV, of which a film 500 nm thick on a mirror, with no reflection at its front, absorbs 0.4. With only the radiative loss of a perfect absorber with that gap, a film's efficiency would be 0.9%."]}, "run_times": {"this_property": ["HSE06 single point with band energies (12 atoms, 48 k-points, bands at 3 k-points): 14 s on 16 vCPUs (AMD EPYC).", "r²SCAN single point with independent-particle optics (12 atoms, 72 k-points, 36-point k-mesh for the optics, 108 bands, k·p interpolation between the k-points): 71 s on 4 vCPUs (Intel Xeon).", "r²SCAN single point with independent-particle optics (12 atoms, 72 k-points, 1 k-point for the optics, 20 empty bands): 29 s on 4 vCPUs (Intel Xeon).", "Together these used 10 vCPU-minutes."]}}